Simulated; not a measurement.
{"formula": "Cu3Au3Al2", "space_group": "Pmmm", "property": "Mössbauer parameters", "of": {"nucleus": "197Au"}, "method": {"name": "r²SCAN", "program": "dft", "known_error": "Those of linear gold(I) were 11 to 38% too small, and those of square-planar gold(III) up to 1.9 mm/s off, most of all where the measured one is near zero."}, "notes": ["Spin–orbit coupling is left out, which can move the gradients at and beside Au. In our tests it moved some heavy elements' by next to nothing, and Bi's in Bi₂Se₃ by over half.", "Where the asymmetry is near 1, the signs and Vzz's axis say little.", "The line was fitted to shifts from −1.47 to +2.45 mm/s, so one outside that range may be further off."], "values": {"sites": {"Au1": {"isomer_shift_mm_per_s": null, "quadrupole_splitting_mm_per_s": -0.81, "Vzz_1e21_V_per_m2": -7.62, "asymmetry": 0.02, "Vzz_axis": "along a"}, "Au2": {"isomer_shift_mm_per_s": null, "quadrupole_splitting_mm_per_s": -1.14, "Vzz_1e21_V_per_m2": -10.2, "asymmetry": 0.59, "Vzz_axis": "along b"}, "Au3": {"isomer_shift_mm_per_s": null, "quadrupole_splitting_mm_per_s": -1.18, "Vzz_1e21_V_per_m2": -9.98, "asymmetry": 0.87, "Vzz_axis": "along b"}}}, "structure": {"cell": {"a": 4.074, "b": 4.088, "c": 6.957}, "sites": [["Cu", "1a", 0, 0, 0], ["Cu", "2s", 0.5, 0, 0.2387], ["Au", "1c", 0, 0, 0.5], ["Au", "1f", 0.5, 0.5, 0], ["Au", "1h", 0.5, 0.5, 0.5], ["Al", "2r", 0, 0.5, 0.2412]], "relaxed_in": "r²SCAN", "starting_structure": "a calculated one from the Alexandria database"}, "ground_state": {"method": "r²SCAN", "program": "dft", "energy_above_hull_meV_per_atom": 38, "magnetic_order": "none"}, "notes_on_the_results": {"notes": ["The parameters are for atoms at rest. Velocities are for the γ ray of 77.3 keV. The splitting has the sign of eQVzz, for the ground level's tabulated quadrupole moment Q of +547 mb (Stone, IAEA, INDC(NDS)-0833, 2021). A site's number counts its element's sites in the structure's order.", "At Au1 the isomer shift comes out as +2.01 mm/s.", "At Au2 the isomer shift comes out as +3.34 mm/s.", "At Au3 the isomer shift comes out as +1.97 mm/s.", "By Löwdin's projections in the DFT code, Au1's d orbitals hold 9.67 electrons, and dxy + dx²−y² − (dxz + dyz)/2 − dz² is −0.06, with z along the axis of Vzz; Au2's d orbitals hold 9.64 electrons, and dxy + dx²−y² − (dxz + dyz)/2 − dz² is −0.06, with z along the axis of Vzz; Au3's d orbitals hold 9.67 electrons, and dxy + dx²−y² − (dxz + dyz)/2 − dz² is −0.06, with z along the axis of Vzz. These counts move charge from anions to cations, so they compare only between sites with like neighbours, and to about 0.03 electron. A positive imbalance makes Vzz more positive, but uneven p orbitals, which aren't counted, often outweigh it.", "The isomer shift is against a source in Pt, from the density at the nucleus by a straight line that is fitted to the measured shifts of 12 sites. It misses those by nearly a fifth of their range, so the shift isn't given as a value."]}, "run_times": {"this_property": ["r²SCAN single point with electric field gradients (8 atoms, 3,200 k-points): 68 s on 4 vCPUs (Intel Xeon).", "r²SCAN single point with electric field gradients on a coarser k-mesh as a check (8 atoms, 1,536 k-points): 23 s on 4 vCPUs (Intel Xeon).", "r²SCAN single point (8 atoms, 720 k-points): 37 s on 4 vCPUs (AMD EPYC).", "Together these used 8.5 vCPU-minutes."]}}